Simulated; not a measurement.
{"formula": "Ce2Co3Si5", "space_group": "Ibam", "property": "altermagnetism and spin splitting", "method": {"name": "r²SCAN", "program": "dft", "known_error": "Its classing of a given order agreed with a second analysis for all 137 antiferromagnets in our tests, so it is as sure as the calculated order and structure."}, "notes": ["The remaining notes are on the crystal's structure and ground state.", "r²SCAN leaves the 4f electron of trivalent Ce at the Fermi level, which can make an insulator a metal. A partly filled 4f shell has several states in r²SCAN, and a calculation can end in one that is up to 0.1 eV per atom above the lowest.", "r²SCAN can give a metal moments that are too large, or that the real one lacks, and can choose the wrong order."], "caution": "The crystal's structure or ground state is in some doubt; see the notes after the results.", "values": {"is_altermagnet": false, "largest_spin_moment_within_a_sphere_μB": 0.79}, "structure": {"cell": {"a": 9.586, "b": 11.205, "c": 5.639}, "sites": [["Ce", "8j", 0.2372, 0.3693, 0], ["Co", "4a", 0, 0, 0.25], ["Co", "8j", 0.1168, 0.6353, 0], ["Si", "4b", 0.5, 0, 0.25], ["Si", "8g", 0, 0.2382, 0.25], ["Si", "8j", 0.1472, 0.1059, 0]], "relaxed_in": "r²SCAN", "starting_structure": "a calculated one from the Materials Project"}, "ground_state": {"method": "r²SCAN", "program": "dft", "energy_above_hull_meV_per_atom": 0, "magnetic_order": "antiferromagnetic", "kind_of_order_is_decided_in_this_method": false}, "notes_on_the_results": {"notes": ["In the calculated order, spins are parallel out to 5.64 Å, and opposed in half of the Co1–Co1 pairs at 7.37 Å and in half at 7.89 Å. An element's sites are numbered as they come in the structure. The real crystal's pattern can be another.", "It isn't an altermagnet, since a translation takes one spin's atoms to the other's, which makes the two spins' bands the same at every k-point. None of the orders that were searched is one.", "The remaining notes are on the crystal's structure and ground state.", "The magnetic order is undecided, since the lowest states are too close to rank with confidence."]}}